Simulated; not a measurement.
{"formula": "Zr10Ga3Bi3", "space_group": "P-62m", "property": "optical response and colour of a metal", "method": {"name": "r²SCAN", "program": "dft", "known_error": "In our tests on 21 metals, its reflectance near 633 nm missed the measured one by 4 percentage points in the median, but by 19 to 28 in copper, TiN and AuAl₂, and in an earlier test by 38 in VN."}, "notes": ["The spectrum is that of independent particles, without local fields or spin–orbit coupling. The free electrons' damping isn't calculated, but taken as 0.1 eV. The transitions between bands are smeared by 0.1 eV, and their lifetimes, which would smooth peaks and dips, are left out.", "A reflectance is a flat surface's at normal incidence, and the colour is that of its mirror reflection in daylight. They and ε are means over polarisations. The film is free-standing and has that mean ε, and the sunlight is AM1.5G. The sphere is far smaller than the wavelength, and a value for a range is a mean over photon energy.", "The lowest plasmon is taken as the first energy at which ε₁ rises through zero with an ε₂ under 2, or under 5 if that zero is sharp. The strongest peak of energy loss can lie far higher. Over 8 eV ε₁ often grazes zero, so the plasmon can be many eV wide, and another zero could have counted. Its energy hasn't been tested against measurement."], "structure": {"cell": {"a": 8.406, "c": 5.759}, "sites": [["Zr", "3f", 0.2522, 0, 0], ["Zr", "3g", 0.7579, 0, 0.5], ["Zr", "4h", "1/3", "2/3", 0.2387], ["Ga", "3f", 0.6153, 0, 0], ["Bi", "3g", 0.3978, 0, 0.5]], "relaxed_in": "r²SCAN", "starting_structure": "a calculated one, made by putting other elements into a structure from the Materials Project or the Crystallography Open Database and relaxing it with the learned potential PET-OMat"}, "values": {"unscreened_plasma_energy_of_free_electrons_eV": 2.45, "least_unscreened_plasma_energy_over_polarisations_eV": 2.11, "polarisation_of_plasmon_and_onset": "along c", "lowest_plasmon_eV": 16.61, "interband_onset_eV": null, "reflectance_percent": {"450 nm": 45, "550 nm": 53, "633 nm": 52, "650 nm": 52}, "permittivity_at_633_nm": {"ε1": 4.1, "ε2": 21}, "interband_ε2": {"0.5 eV": 43, "0.75 eV": 34, "1 eV": 26, "1.25 eV": 26, "1.5 eV": 24, "2 eV": 21, "3 eV": 11, "5 eV": 12}, "colour_CIELAB": {"L*": 78, "a*": -4, "b*": 7, "C*": 8}, "sunlight_absorbed_by_an_opaque_piece_percent": 47, "daylight_through_a_10_nm_film_percent": 22, "width_of_hyperbolic_range_eV": 0.0, "absorption_of_a_small_sphere_in_water_um2_per_um3": {"400 to 700 nm": 16, "700 to 1350 nm": 4.7}, "mean_interband_ε2_from_800_to_2500_nm": 30}, "ground_state": {"method": "r²SCAN", "program": "dft", "energy_above_hull_meV_per_atom": 46, "magnetic_order": "none"}, "notes_on_the_results": {"notes": ["The free electrons' plasma energy is 2.45 eV (2.1 across c and 3.0 along c). The plasmon is given for light polarised along c, where the crystal conducts best. That polarisation's ε₁ first rises through zero at 1.00 eV, but with an ε₂ of 29 that is too damped to count as a plasmon. The lowest zero that is sharp, or has little loss, is the plasmon at 16.61 eV.", "For light polarised along c, the ε₂ of the transitions between bands is already over 1 at 0.3 eV, the lowest energy that is looked at, so no onset is given. A clear window, in which it stays under 1 just above the plasmon, is looked for only where the plasmon lies under 5 eV.", "At 633 nm, depending on the polarisation, it reflects 50% across c and 56% along c, a contrast of 6 points.", "The absorption of a small sphere of it in water has no strong, clear peak between 0.5 and 5 eV, but rises to 40 μm² per μm³ by 5 eV. The sphere's plasmon needs ε₁ near −3.5 and a small ε₂.", "From 0.44 eV to 0.99 eV, ε₁ is negative for one polarisation and positive for another, and that is the widest of several such stretches. But to count as hyperbolic it has to be larger in size than ε₂ in both, and no such range is 0.05 eV wide. Within that stretch it comes nearest at 0.76 eV, where ε is 15 + 31i across c and −18 + 43i along c."]}, "run_times": {"this_property": ["r²SCAN single point with independent-particle optics (16 atoms, 200 k-points, 253 bands, k·p interpolation between the k-points): 3.2 min on 4 vCPUs (AMD EPYC)."]}}